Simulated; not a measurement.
{"formula": "BaSbO2Cl", "space_group": "Cmcm", "property": "point defect", "of": {"defect": "Eu on Sb's site"}, "method": {"name": "HSE06 supercell at one k-point, with the atoms held where r²SCAN left them after a search in PBEsol, and corrected for its size", "program": "VASP 6.6.1, with our DFT code for the band gap and the permittivities, and pydefect 0.10.1 for the correction", "known_error": "Levels of a 4f shell weren't checked against measurement, but in r²SCAN Eu's lay 1.1 and 2.9 eV nearer the valence band, in two crystals, than an empirical model of spectra puts them."}, "notes": ["Charges from +2 to −2 were calculated, in a supercell of 60 atoms whose images lie 11.1 Å apart. There, at one mean-value k-point, away from Γ, VASP relaxed 14 defect structures with PBEsol, and then, with r²SCAN, the best at each charge that the defect held. A relaxation stops, often at its first step in the second functional, once it is predicted to gain under 4 meV more in the first or 8 meV in the second, and that gain is counted. One that runs out of steps may have up to 50 meV left. The size correction (after Kumagai and Oba) uses a static permittivity of 9.1 to 12.3 by axis.", "Each charge's spin was set by Hund's rule. An electron that might trap itself beside it wasn't sought.", "The remaining notes are on the crystal's structure and ground state.", "The gap in r²SCAN is typically 20 to 30% too narrow, by our tests."], "caution": "Some of these results are doubtful; see the notes after them.", "values": {"stable_charges": null, "transition_levels": null}, "structure": {"cell": {"a": 5.88, "b": 12.924, "c": 5.544}, "sites": [["Ba", "4c", 0, 0.1278, 0.25], ["Sb", "4c", 0, 0.4311, 0.25], ["O", "8e", 0.2837, 0, 0], ["Cl", "4c", 0, 0.7518, 0.25]], "relaxed_in": "r²SCAN", "starting_structure": "a measured one from the Crystallography Open Database"}, "ground_state": {"method": "r²SCAN", "program": "our DFT code", "energy_above_hull_meV_per_atom": 0, "magnetic_order": "none"}, "notes_on_the_results": {"notes": ["VASP then ran HSE06 on four of the defect's structures and on the perfect cell, with the atoms held. Those are the states that were stable in r²SCAN or might become so, with any other spin that lay lowest in PBEsol but that neither of the two could hold, and the hybrid hasn't tested any other charge. The valence-band top is the perfect cell's highest level, moved by r²SCAN's step from its k-point to the true top, and the gap of 4.0 eV is HSE06's by our DFT code. These values leave out spin–orbit coupling, which narrows the ground state's gap by 0.02 eV.", "Its levels in HSE06 aren't settled, since not every run finished soundly.", "Counting from the valence-band top, the study from r²SCAN's energies, in the same gap, has (+1/0) at 0.41 eV; (0/−1) at 2.34 eV. Not all of that study's levels are settled.", "These further numbers aren't settled. HSE06 has only a state at a charge of 0, and so no level."]}, "run_times": {"this_property": ["Our DFT code, r²SCAN single point (10 atoms, 48 k-points): 7 s on 4 vCPUs (AMD EPYC).", "Our DFT code, HSE06 single point with band energies (10 atoms, 36 k-points, bands at 3 k-points): 43 s on 16 vCPUs (AMD EPYC).", "Our DFT code, r²SCAN single point with band energies (10 atoms, 90 k-points, bands at 4 k-points): 10 s on 4 vCPUs (AMD EPYC).", "Our DFT code, r²SCAN DFPT Γ-point phonons, permittivity and Born charges with their ground state (10 atoms, 48 k-points, further k-points of its own for the field's response): 26 s on 16 vCPUs (AMD EPYC).", "pydefect, finite-size charge corrections, 15 runs: 2 to 4 s each on 4 vCPUs, summing to 44 s.", "Its runs, timed or not, include those on the perfect crystal, and the semilocal search for the defect's structures."]}}